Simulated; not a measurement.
{"formula": "Lu2Mo4O15", "space_group": "P2_1/c", "property": "relaxed structure and formation energy", "method": {"name": "r²SCAN", "program": "dft", "known_error": "On oxides and halides in our tests, it missed measured formation enthalpies by 0.07 eV per atom and volumes by 1% on average. Its competing phases and elements may have used any of our builds. Put on one zero, their energies agreed within 0.13 meV per atom in nine of ten, but about one magnetic run in fifty ended in another state."}, "notes": ["A learned potential took the relaxation's first steps, and DFT finished it. No distortion of lower symmetry was looked for, except any that an order of spins or orbitals brings, so the crystal may be unstable against one.", "The hull is built from a list of measured and predicted phases of these elements, in the same method. Most of those were relaxed by a learned potential and then loosely by DFT, which in a few left the potential's cell as it was.", "In our tests the cohesive energies of 22 transition metals missed by 0.4 eV per atom on average, and a compound carries its elements' errors in proportion.", "A label such as Mo1 counts that element's sites, in the structure's order.", "The formation energy is relative to hcp Lu (ferromagnetic in r²SCAN, unlike the real metal; the moments lower that metal by about 25 meV per Lu atom), bcc Mo and O₂ molecules.", "Our list of phases has no other structure of this formula, so none was compared.", "The relaxed crystal is itself among the listed phases, one from the Materials Project.", "In a wide-gap oxide of Ti, V, Nb, Ta, Mo or W, the gap in r²SCAN is typically 0 to 15% below the measured edge of absorption, by our tests."], "structure": {"cell": {"a": 6.743, "b": 9.487, "c": 10.467, "beta": 105}, "sites": [["Lu", "4e", 0.2894, 0.0225, 0.7249], ["Mo", "4e", 0.1196, 0.0969, 0.1568], ["Mo", "4e", 0.4211, 0.7432, 0.9902], ["O", "2a", 0, 0, 0], ["O", "4e", 0.0493, 0.0295, 0.2944], ["O", "4e", 0.1125, 0.2198, 0.6472], ["O", "4e", 0.256, 0.6353, 0.3825], ["O", "4e", 0.2808, 0.6524, 0.0845], ["O", "4e", 0.3793, 0.0559, 0.1835], ["O", "4e", 0.3779, 0.1657, 0.8993], ["O", "4e", 0.475, 0.1242, 0.603]], "relaxed_in": "r²SCAN", "before_relaxation": {"source": "a calculated one from the Materials Project", "space_group": "P2_1/c", "cell": {"a": 6.841, "b": 9.588, "c": 10.587, "beta": 104.9}, "sites": [["Lu", "4e", 0.2903, 0.0229, 0.7246], ["Mo", "4e", 0.1222, 0.0963, 0.1574], ["Mo", "4e", 0.4192, 0.7429, 0.9894], ["O", "2a", 0, 0, 0], ["O", "4e", 0.0485, 0.027, 0.294], ["O", "4e", 0.1154, 0.219, 0.6486], ["O", "4e", 0.2563, 0.634, 0.3805], ["O", "4e", 0.2788, 0.6489, 0.083], ["O", "4e", 0.3827, 0.0551, 0.1848], ["O", "4e", 0.3829, 0.1652, 0.8971], ["O", "4e", 0.474, 0.1252, 0.6045]]}}, "values": {"formation_energy_eV_per_atom": -2.585, "energy_above_hull_meV_per_atom": 0, "cohesive_energy_eV_per_atom": 6.1, "band_gap_eV": 3.72, "gap_is_direct": false, "least_direct_gap_eV": 3.79, "density_g_per_cm3": 5.0, "volume_Å3_per_atom": 15.4, "magnetic_order": "none", "dimensions_of_bonding": 3, "is_polar": false, "nearest_neighbours_Å": {"Mo–O": 1.74, "Lu–O": 2.21}, "neighbours": {"Lu": "7 O at 2.21 to 2.31 Å", "Mo1": "5 O (4 at 1.74 to 1.87 and 1 at 2.49 Å)", "Mo2": "4 O (1 at 1.75, 2 at 1.76 and 1 at 1.79 Å) [MoO₄ tetrahedron]", "O1": "2 Mo at 1.87 Å (180° apart)", "O2, O3, O5, O6, O7 and O8": "1 Mo at 1.74 to 1.76 Å and 1 Lu at 2.21 to 2.31 Å", "O4": "2 Mo at 1.79 and 2.49 Å and 1 Lu at 2.28 Å"}, "shortest_distances_of_other_pairs_Å": {"Lu–Mo": 3.49, "Mo–Mo": 3.74}, "lowest_mixture_of_other_formulas": [{"formula": "Lu2Mo3O12", "space_group": "Pbcn", "share_of_atoms": 0.809, "formation_energy_eV_per_atom": -2.704, "structure_is_from": "the Materials Project"}, {"formula": "MoO3", "space_group": "P2_1/c", "share_of_atoms": 0.191, "formation_energy_eV_per_atom": -2.069, "structure_is_from": "the Materials Project"}], "energy_above_that_mixture_meV_per_atom": -2}, "notes_on_the_results": {"notes": ["Through its 7 O, Lu shares an edge with 1 Mo, and corners with 6 Mo. Through its 5 O, Mo1 shares an edge with 1 Lu, and corners with 2 Lu and 2 Mo (Mo–O–Mo 130 to 180°). Through its 4 O, Mo2 shares corners with 4 Lu and 1 Mo (Mo–O–Mo 130°).", "The MoO₃ in the mixture lies 28 meV per atom below a measured form, which is in space group Pnma (COD 9014987).", "No moments survive from a start with parallel spins.", "The band gap is indirect, from the zone-boundary point k = (0.5, 0, −0.5) to Γ. The least direct gap lies at a point near k = (0.08, 0, −0.03). Here k is in the reciprocal axes of the conventional cell."]}, "run_times": {"relaxation_and_ground_state": ["The learned potential PET-MAD, first guess at the structure, which DFT may not use (42 atoms): 14 s on 4 vCPUs (AMD EPYC).", "r²SCAN single point, 2 runs (42 atoms): 50 s (60 k-points) and 65 s (20 k-points, spin-polarised) on 4 vCPUs.", "r²SCAN relaxation (42 atoms, 20 k-points, 5 steps): 13 s on 16 vCPUs (AMD EPYC).", "r²SCAN single point with band energies (42 atoms, 20 k-points, bands at 69 k-points): 51 s on 16 vCPUs (AMD EPYC).", "r²SCAN single point with band energies, 2 runs (42 atoms, 20 k-points): 71 s (bands at 41 k-points) and 2.1 min (bands at 10 k-points) on 4 vCPUs (Intel Xeon).", "Together these used 39 vCPU-minutes."]}}